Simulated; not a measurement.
{"material": "amorphous HfSiO₄", "defect": "Sn in place of Si", "method": "These results are calculated by density functional theory, in the hybrid HSE06 unless a key names another functional. The film is modelled by 6 periodic cells, with no surface, which were chosen from 8 for a low energy, a wide gap and few dangling bonds. First the learned potential PET-MAD-S 1.6 quenched them from the melt at about 70 K/ps, with springs to keep hot anions from pairing. r²SCAN then aged each by keeping whichever of over 100 local disturbances lowered it, and r²SCAN+rVV10 relaxed it to zero stress. Plain r²SCAN then relaxed its atoms once more. Each site is a random Si atom of a cell. The film only relaxes about the defect, and isn't melted or annealed with it, so an impurity that was there during growth may be bonded otherwise. Our plane-wave PAW DFT code relaxed each charge at fixed volume and spin, first in r²SCAN (500 eV) from distorted starts and from the neighbouring charges' structures, and then in HSE06 (450 eV) from the best of those, at Γ. Spin–orbit coupling and zero-point motion are left out. Charged cells have Kumagai and Oba's correction, and vertical levels that of Gake et al., both in our own code, with the film's dielectric constants from perturbation theory in r²SCAN, at Γ in one to three of its cells.", "known_error": "In our tests, mostly on vacancies, H and main-group guests in oxides and nitrides, a site's thermodynamic level in HSE06 moved by 0.05 eV in VASP at the same structures (root mean square), by 0.2 in a cell four times as large, and by 0.2 with 60% more starts, which moved a mean of six sites by 0.1. Most hardly moved, and a few by 1 eV or more. Those starts moved HSE06's vertical levels by 0.4 eV, and formation energies in both HSE06 and r²SCAN by 0.2, apart from two sites in Si₃N₄. Where we compared them, HSE06's gaps of such cells lay from about 1.5 eV under measured ones (SiO₂ and AlN) to about 1 over (Nb₂O₅), so whether a level near an edge is in a real film's gap isn't settled.", "check_against_measurements": "In HSE06, eleven vertical levels in amorphous oxides were 0.9 eV from measured absorption, photoemission and detrapping energies (root mean square), which misses our bar of 0.6, though an absorption also has the attraction that these leave out. The error in a change was 1.2 eV, against 2.1 for predicting none. HSE06's thermodynamic levels in two silicate glasses failed against redox potentials in melts: under 80% of pairs were in order, and changes were worse than predicting none. A melt compensates each charge and these cells don't, and the errors follow the defect's charge, by about 1 eV for each unit.", "definitions": "A level is the Fermi level at which two relaxed charges are equal in energy, whatever barrier lies between them. A vertical level keeps the atoms of its first charge, and has no attraction between electron and hole. Each method's edges are its own highest filled and lowest empty levels of the same cell with nothing added. They can be tail states, and they and the film's own traps can lie on the miscoordinated atoms that a fast quench leaves. U is the level at which a charge gains an electron less that at which it loses one. It is given only at sites where every carrier is on or beside the defect, and the spin on the Sn changes in both steps with no bond between anions made or broken, so its mean needn't be the difference of the mean levels. A carrier counts as spread if under about half of it lies in a sphere of 15 atoms' volume. So small a cell can't hold a shallow, hydrogen-like state. A state with no unpaired electron is spin-restricted. Each method has its own state of each charge, which is the lowest that it found, except that one with a spread carrier has to be 0.7 eV lower to count, and one with a carrier trapped elsewhere 0.5 eV. Charges that weren't tried can be lower, as the film itself can trap further carriers. A bond is any contact within 0.45 Å of the covalent radii's sum that no third atom bridges at over 80°. Formation energies have the Fermi level at the method's own valence edge, and exchange atoms with grey Sn and Si. They leave out what the glass itself gained, where undoing the defect shows a gain. If the Sn held all the change, its formal valence would be the charge plus 4.", "charges_tried": ["+1", "0", "−1", "−2"], "sites": 6, "levels": [{"charges": "+1/0", "above_valence_edge_in_hse06_ev": {"mean": 0.6, "standard_deviation": 0.21, "sites": 6}, "below_conduction_edge_in_hse06_ev": {"mean": 5.34, "standard_deviation": 0.25, "sites": 6}, "above_valence_edge_by_site_in_hse06_ev": [0.96, 0.74, 0.4, 0.44, 0.5, 0.59], "above_valence_edge_where_all_carriers_are_on_or_beside_the_defect_in_hse06_ev": {"mean": 0.48, "standard_deviation": 0.08, "sites": 4}, "above_valence_edge_in_r2scan_ev": {"mean": -0.1, "standard_deviation": 0.22, "sites": 6}, "notes_on_hse06": ["At 4 of the 6 sites the spin changes on the atoms beside the Sn, and hardly on the Sn itself.", "At 2 of the 6 sites a carrier lies mainly on the film's atoms beyond the defect's first neighbours at charge +1, in a trap that the film has anyway or that the defect made."]}, {"charges": "0/−1", "above_valence_edge_in_hse06_ev": {"mean": 4.18, "standard_deviation": 0.33, "sites": 6}, "below_conduction_edge_in_hse06_ev": {"mean": 1.76, "standard_deviation": 0.33, "sites": 6}, "above_valence_edge_by_site_in_hse06_ev": [3.71, 4.21, 4.1, 4.14, 4.74, 4.18], "above_valence_edge_in_r2scan_ev": {"mean": 3.2, "standard_deviation": 0.34, "sites": 6}}, {"charges": "−1/−2", "above_valence_edge_in_hse06_ev": {"mean": 3.33, "standard_deviation": 0.41, "sites": 6}, "below_conduction_edge_in_hse06_ev": {"mean": 2.61, "standard_deviation": 0.36, "sites": 6}, "above_valence_edge_by_site_in_hse06_ev": [2.92, 3.61, 3.5, 3.65, 3.6, 2.72], "above_valence_edge_in_r2scan_ev": {"mean": 2.54, "standard_deviation": 0.39, "sites": 6}}, {"charges": "0/−2", "above_valence_edge_in_hse06_ev": {"mean": 3.76, "standard_deviation": 0.32, "sites": 6}, "below_conduction_edge_in_hse06_ev": {"mean": 2.18, "standard_deviation": 0.29, "sites": 6}, "above_valence_edge_by_site_in_hse06_ev": [3.31, 3.91, 3.8, 3.89, 4.17, 3.45], "above_valence_edge_in_r2scan_ev": {"mean": 2.87, "standard_deviation": 0.32, "sites": 6}}], "vertical_levels": [{"from_charge": "+1", "to_charge": "0", "above_valence_edge_in_hse06_ev": {"mean": 2.29, "standard_deviation": 0.25, "sites": 4}, "below_conduction_edge_in_hse06_ev": {"mean": 3.65, "standard_deviation": 0.31, "sites": 4}, "above_valence_edge_by_site_in_hse06_ev": [null, null, 2.13, 2.22, 2.14, 2.66], "notes_on_hse06": ["At 2 of the 6 sites there is no value, as a carrier lay away from the defect, the orbital nearest the gap wasn't the defect's, the changed state wasn't found on it, or a calculation failed. The mean leaves such sites out."]}, {"from_charge": "0", "to_charge": "−1", "above_valence_edge_in_hse06_ev": {"mean": 6.01, "standard_deviation": 0.33, "sites": 3}, "below_conduction_edge_in_hse06_ev": {"mean": -0.04, "standard_deviation": 0.26, "sites": 3}, "above_valence_edge_by_site_in_hse06_ev": [5.64, 6.29, 6.1, null, null, null], "notes_on_hse06": ["At 2 of the 6 sites it lies within the conduction band.", "At 3 of the 6 sites there is no value, as a carrier lay away from the defect, the orbital nearest the gap wasn't the defect's, the changed state wasn't found on it, or a calculation failed. The mean leaves such sites out."]}, {"from_charge": "−1", "to_charge": "0", "above_valence_edge_in_hse06_ev": {"mean": 1.74, "standard_deviation": 0.52, "sites": 6}, "below_conduction_edge_in_hse06_ev": {"mean": 4.2, "standard_deviation": 0.48, "sites": 6}, "above_valence_edge_by_site_in_hse06_ev": [1.17, 2.15, 1.66, 2.16, 2.21, 1.08]}, {"from_charge": "−1", "to_charge": "−2", "above_valence_edge_in_hse06_ev": {"mean": 5.12, "standard_deviation": 0.55, "sites": 6}, "below_conduction_edge_in_hse06_ev": {"mean": 0.82, "standard_deviation": 0.5, "sites": 6}, "above_valence_edge_by_site_in_hse06_ev": [4.44, 5.66, 5.15, 5.54, 5.48, 4.47]}, {"from_charge": "−2", "to_charge": "−1", "above_valence_edge_in_hse06_ev": {"mean": 1.6, "standard_deviation": 0.19, "sites": 6}, "below_conduction_edge_in_hse06_ev": {"mean": 4.34, "standard_deviation": 0.14, "sites": 6}, "above_valence_edge_by_site_in_hse06_ev": [1.56, 1.61, 1.93, 1.47, 1.67, 1.37]}], "u_by_charge_in_hse06_ev": {"−1": {"mean": -0.84, "standard_deviation": 0.38, "sites": 6}}, "states_in_hse06": [{"charge": "+1", "sites_by_where_its_carriers_lie": {"on or beside the defect": 4, "some trapped elsewhere in the film": 2}, "sites_where_it_is_the_lowest_of_the_charges_tried_somewhere_in_the_gap": 6, "sites_by_unpaired_electrons": {"1": 6}, "sites_by_element_with_most_spin": {"O": 6}, "the_guests_spin_and_bonds_are_of": "the 4 of these sites with no carrier elsewhere", "spin_on_the_added_Sn_where_the_state_has_unpaired_electrons": {"mean": -0.01, "standard_deviation": 0.0, "sites": 4}, "bonds_of_the_added_Sn": {"O": {"mean_number": 4.5, "mean_length_angstrom": 1.99}}, "formation_energy_in_r2scan_ev": {"mean": 4.89, "standard_deviation": 0.52, "sites": 6}}, {"charge": "0", "sites_where_it_is_the_lowest_of_the_charges_tried_somewhere_in_the_gap": 6, "sites_by_unpaired_electrons": {"0": 6}, "bonds_of_the_added_Sn": {"O": {"mean_number": 4.3, "mean_length_angstrom": 1.96}}, "formation_energy_in_r2scan_ev": {"mean": 4.79, "standard_deviation": 0.43, "sites": 6}}, {"charge": "−1", "sites_by_where_its_carriers_lie": {"on or beside the defect": 6}, "sites_where_it_is_the_lowest_of_the_charges_tried_somewhere_in_the_gap": 0, "sites_by_unpaired_electrons": {"1": 6}, "sites_by_element_with_most_spin": {"Sn": 6}, "spin_on_the_added_Sn_where_the_state_has_unpaired_electrons": {"mean": 0.51, "standard_deviation": 0.03, "sites": 6}, "bonds_of_the_added_Sn": {"O": {"mean_number": 3.8, "mean_length_angstrom": 2.06}}, "formation_energy_in_r2scan_ev": {"mean": 8.0, "standard_deviation": 0.5, "sites": 6}}, {"charge": "−2", "sites_by_where_its_carriers_lie": {"on or beside the defect": 6}, "sites_where_it_is_the_lowest_of_the_charges_tried_somewhere_in_the_gap": 6, "sites_by_unpaired_electrons": {"0": 6}, "bonds_of_the_added_Sn": {"O": {"mean_number": 2.7, "mean_length_angstrom": 2.1}, "Hf": {"mean_number": 0.2, "mean_length_angstrom": 3.13}}, "formation_energy_in_r2scan_ev": {"mean": 10.54, "standard_deviation": 0.74, "sites": 6}}], "film": {"cells": 6, "atoms_in_a_cell": {"Hf": 18, "O": 72, "Si": 18}, "atoms_of_all_its_cells_by_number_of_bonds_in_r2scan": {"Hf": {"5": 20, "6": 59, "7": 25, "8": 4}, "O": {"2": 219, "3": 196, "4": 17}, "Si": {"4": 107, "5": 1}}, "density_in_r2scan_rvv10_g_per_cm3": 5.42, "static_dielectric_constant_in_r2scan": 9.19, "electronic_dielectric_constant_in_r2scan": 3.09, "gap_in_hse06_ev": 5.94, "gap_in_r2scan_ev": 4.77, "cells_found_to_trap_one_hole_stably_with_nothing_added_in_hse06": "6 of 6", "level_of_that_hole_above_valence_edge_in_hse06_ev": {"mean": 0.82, "standard_deviation": 0.19, "sites": 6}, "cells_found_to_trap_one_electron_stably_with_nothing_added_in_hse06": "6 of 6", "level_of_that_electron_above_valence_edge_in_hse06_ev": {"mean": 5.36, "standard_deviation": 0.13, "sites": 6}}, "run_times": ["a batch of r²SCAN relaxations in our DFT code, 145 runs (108 atoms): 13 to 915 s each on 16 vCPUs (AMD EPYC, Intel Xeon).", "a batch of HSE06 relaxations in our DFT code, 39 runs (108 atoms): 52 to 1,690 s each on 16 vCPUs (AMD EPYC).", "a batch of HSE06 single points in our DFT code, 6 runs (108 atoms): 252 to 421 s each on 16 vCPUs (AMD EPYC)."]}